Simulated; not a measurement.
{"formula": "YBO3", "space_group": "C2/c", "property": "electric field gradients and quadrupole couplings", "method": {"name": "r²SCAN", "program": "dft", "known_error": "In our tests on 74 crystals, 83 quadrupole couplings of various elements lay typically 10% from the measured ones, and within 25% four times in five, though small ones can be far off."}, "notes": ["The gradients are for atoms at rest. Vzz is the tensor's principal value of largest size. A coupling is the size of eQVzz/h, for the isotope's tabulated quadrupole moment Q (Stone, IAEA, INDC(NDS)-0833, 2021). A site's number counts its element's sites in the structure's order.", "The remaining notes are on the crystal's structure and ground state.", "The gap in r²SCAN is typically 20 to 30% too narrow, by our tests."], "caution": "Some of these results are doubtful; see the notes after them.", "values": {"sites": {"Y1": {"Vzz_1e21_V_per_m2": -5.78, "asymmetry": 0.97}, "Y2": {"Vzz_1e21_V_per_m2": 3.66, "asymmetry": 0.13}, "B1": {"Vzz_1e21_V_per_m2": -0.78, "asymmetry": 0.98, "isotope": "11B", "quadrupole_coupling_size_MHz": 0.766, "highest_NQR_line_MHz": 0.44}, "B2": {"Vzz_1e21_V_per_m2": -0.78, "asymmetry": 0.93, "Vzz_axis": "at 29° to its shortest bond (to O)", "isotope": "11B", "quadrupole_coupling_size_MHz": 0.762, "highest_NQR_line_MHz": 0.433}, "O1": {"Vzz_1e21_V_per_m2": 7.58, "asymmetry": 0.33, "isotope": "17O", "quadrupole_coupling_size_MHz": 4.69, "highest_NQR_line_MHz": 1.38}, "O2": {"Vzz_1e21_V_per_m2": 5.17, "asymmetry": 0.19, "isotope": "17O", "quadrupole_coupling_size_MHz": 3.2, "highest_NQR_line_MHz": 0.953}, "O3": {"Vzz_1e21_V_per_m2": 7.58, "asymmetry": 0.34, "isotope": "17O", "quadrupole_coupling_size_MHz": 4.69, "highest_NQR_line_MHz": 1.38}, "O4": {"Vzz_1e21_V_per_m2": 5.55, "asymmetry": 0.11, "isotope": "17O", "quadrupole_coupling_size_MHz": 3.44, "highest_NQR_line_MHz": 1.03}, "O5": {"Vzz_1e21_V_per_m2": 5.3, "asymmetry": 0.18, "isotope": "17O", "quadrupole_coupling_size_MHz": 3.28, "highest_NQR_line_MHz": 0.978}}}, "structure": {"cell": {"a": 11.325, "b": 6.55, "c": 9.562, "beta": 112.83}, "sites": [["Y", "4c", 0.25, 0.25, 0], ["Y", "8f", 0.0856, 0.2438, 0.4993], ["B", "4e", 0, 0.8235, 0.25], ["B", "8f", 0.1197, 0.4626, 0.2468], ["O", "4e", 0, 0.3662, 0.25], ["O", "8f", 0.0482, 0.0667, 0.8915], ["O", "8f", 0.1078, 0.309, 0.748], ["O", "8f", 0.1256, 0.4083, 0.1029], ["O", "8f", 0.2222, 0.4075, 0.388]], "relaxed_in": "r²SCAN", "starting_structure": "a calculated one from the Open Quantum Materials Database"}, "ground_state": {"method": "r²SCAN", "program": "dft", "energy_above_hull_meV_per_atom": 0, "magnetic_order": "none"}, "notes_on_the_results": {"notes": ["By Löwdin's projections, B1's p orbital along the axis of Vzz holds 0.64 electrons, and the two across it 0.59 each on average; B2's p orbital along the axis of Vzz holds 0.64 electrons, and the two across it 0.59 each on average. These counts move charge from anions to cations, so they compare only between sites with like neighbours, and to about 0.03 electron. In our tests an imbalance of under 0.2 electron followed the gradient poorly.", "Where the asymmetry is near 1, Vzz's sign and axis say little."]}, "run_times": {"this_property": ["r²SCAN single point with electric field gradients (30 atoms, 144 k-points): 11 s on 16 vCPUs (AMD EPYC).", "r²SCAN single point (30 atoms, 144 k-points): 18 s on 16 vCPUs (AMD EPYC).", "Together these used 7.7 vCPU-minutes."]}}